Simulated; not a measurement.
{"formula": "Ag3SbS4", "space_group": "I-42m", "property": "point defect", "of": {"defect": "Ag vacancy", "site": ["Ag", "2a", 0, 0, 0]}, "method": {"name": "HSE06 supercell at one k-point, with the atoms held where r²SCAN left them after a search in PBEsol, and corrected for its size", "program": "VASP 6.6.1, with our DFT code for the band gap and the permittivities, and pydefect 0.10.1 for the correction"}, "notes": ["A shallow level's depth isn't the hybrid's own, since the model takes its mass and permittivity from the study in r²SCAN.", "The remaining notes are on the crystal's structure and ground state.", "r²SCAN puts Cu's and Ag's filled d levels too high, so such a compound's gap is typically 0.6 to 1.1 eV too narrow, and can close."], "caution": "Some of these results are doubtful; see the notes after them.", "values": {"host_band_gap_eV": 1.16, "stable_charges": [0, -1], "transition_levels": [{"charges": "0/-1", "above_valence_band_eV": 0.08, "below_conduction_band_eV": 1.08, "kind": "shallow acceptor"}]}, "structure": {"cell": {"a": 5.813, "c": 11.484}, "sites": [["Ag", "2a", 0, 0, 0], ["Ag", "4d", 0, 0.5, 0.25], ["Sb", "2b", 0, 0, 0.5], ["S", "8i", 0.2356, 0.2356, 0.3796]], "relaxed_in": "r²SCAN", "starting_structure": "a calculated one from the Open Quantum Materials Database"}, "ground_state": {"method": "r²SCAN", "program": "our DFT code", "energy_above_hull_meV_per_atom": 14, "magnetic_order": "none"}, "notes_on_the_results": {"notes": ["Charges from +1 to −1 were calculated, in a supercell of 48 atoms whose images lie 10.8 Å apart. There, at one mean-value k-point, away from Γ, VASP relaxed seven defect structures with PBEsol, and then, with r²SCAN, the best at each charge that the defect held. A relaxation stops, often at its first step in the second functional, once it is predicted to gain under 4 meV more in the first or 8 meV in the second, and that gain is counted. One that runs out of steps may have up to 50 meV left. The size correction (after Kumagai and Oba) uses a static permittivity taken as 10.1 to 10.8 by axis. In our DFT code's perturbation theory with r²SCAN a polar vibration is too near zero in frequency to fix the permittivity, and that vibration is taken as real and very soft. That functional gives this crystal a direct gap of only 0.50 eV, so the permittivity is a rough one, from a coarse k-mesh that avoids the points of high symmetry. Of two sites it is on the one that is lowest at a charge of −1, by 0.08 eV in PBEsol. Its other charges were started only there, and on another site its levels may differ.", "VASP then ran HSE06 on two of the defect's structures and on the perfect cell, with the atoms held. Those are the states that were stable in r²SCAN or might become so, and the hybrid hasn't tested any other charge. The valence-band top is the perfect cell's highest level, moved by r²SCAN's step from its k-point to the true top, and the gap of 1.2 eV is HSE06's by our DFT code. These values leave out spin–orbit coupling, which narrows the ground state's gap by 0.04 eV.", "As the Fermi level rises through the gap, the defect's charge goes from 0 to −1. (0/−1) is shallow: no deeper state of its hole was found, and a hydrogen-like model with a calculated band mass of 0.63 free-electron masses binds it by roughly 0.076 eV. No positive state was found to be stable in the gap.", "Counting from the valence-band top, the study from r²SCAN's energies, in the same gap, has (0/−1) shallow, about 0.076 eV from the valence-band top by a hydrogen-like model.", "At a charge of −1, its 4 nearest S (at first 2.58 Å away) move about 0.05 Å inwards.", "In HSE06 some of the charge is in a band at a charge of 0, so that state is left out.", "These further numbers aren't settled. A state at a charge of 0 isn't counted, since some of the charge is in a band. If it is counted, then by HSE06's own states, at 0 and −1, (0/−1) lies 0.10 eV above the valence-band top. The energy of so spread a hole depends on the cell. At its one k-point, the perfect crystal's highest filled level lies 0.08 eV below the valence-band top, and the hole gains up to 0.11 eV by exchange with itself.", "Another form of this crystal is 5 meV per atom lower, so this one may be unstable to a distortion that this supercell can't hold."], "on_the_method": {"known_error": "This sort of defect wasn't checked systematically, but donors' levels deeper than 0.1 eV were 0.3 eV from measured ones on average, and anion vacancies' 0.5 eV."}}, "run_times": {"this_property": ["Our DFT code, HSE06 single point with band energies (8 atoms, 75 k-points, bands at 4 k-points): 71 s on 16 vCPUs (AMD EPYC).", "Our DFT code, r²SCAN single point with band energies (8 atoms, 5×5×5 k-mesh, bands at 4 k-points): 10 s on 4 vCPUs (AMD EPYC).", "Our DFT code, r²SCAN DFPT permittivity and Born charges with their ground state (8 atoms, 75 k-points): 9.6 min on 4 vCPUs (AMD EPYC).", "Our DFT code, r²SCAN DFPT Γ-point phonons with their ground state (8 atoms, 75 k-points): 8.2 min on 16 vCPUs (AMD EPYC).", "pydefect, finite-size charge corrections, 7 runs: 2 to 3 s each on 4 vCPUs (AMD EPYC), summing to 17 s.", "Its runs, timed or not, include those on the perfect crystal, and the semilocal search for the defect's structures."]}}